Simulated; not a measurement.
{"formula": "Sr2CdUO6", "space_group": "P2_1/c", "property": "phonon spectrum", "method": {"name": "harmonic phonons by finite displacements in r²SCAN", "program": "The DFT code for the forces and phonopy 4.13 for the interpolation, with our own scripts for the force constants and sums", "known_error": "In our tests of r²SCAN on insulators without moments, the highest optical frequency at Γ, without any longitudinal shift, was typically 1.3% from the measured one (91 crystals) and the entropy at 298 K 1.2% (62), with nine in ten within about 6 and 4%, but one soft polar mode was 30% too low."}, "notes": ["The force constants are from frozen waves at 8 distinct wavevectors, on a superlattice that is at least 11 Å across.", "The LO–TO splitting is from Born charges and ε∞ found by perturbation theory with r²SCAN.", "The sums over the modes are given whether or not the crystal survives to each temperature, and leave out anharmonicity and thermal expansion.", "An instability between the calculated wavevectors could be missed, as could a weak one to a uniform strain.", "The Debye temperature is that of a Debye spectrum with the same mean frequency, and can lie far from the usual one, which rests on the sound waves.", "The dispersion's lines are in the reciprocal axes of the conventional cell, and run from Γ up to the wave that doubles the primitive cell. A point with * is interpolated, which is least sure for the lowest branches, and can make a real mode imaginary. At ζ = 0 the longitudinal modes have their shift for that direction.", "Wavevectors q are in the reciprocal axes of the conventional cell.", "The vibrations are calculated without spin–orbit coupling, which can shift them with such heavy atoms.", "The remaining notes are on the crystal's structure and ground state.", "Where empty 5f levels set the gap, that in r²SCAN can be far narrower than a hybrid functional's, and we haven't tested it against measurement.", "With spin–orbit coupling a gap in r²SCAN is usually too narrow, so it needn't be nearer the real one than the gap without."], "structure": {"cell": {"a": 5.902, "b": 6.06, "c": 10.219, "beta": 124.8}, "sites": [["Sr", "4e", 0.2344, 0.0493, 0.7476], ["Cd", "2a", 0, 0, 0], ["U", "2d", 0.5, 0, 0.5], ["O", "4e", 0.1677, 0.19, 0.4526], ["O", "4e", 0.2547, 0.7191, 0.4424], ["O", "4e", 0.3637, 0.0391, 0.2633]], "relaxed_in": "r²SCAN", "starting_structure": "a calculated one from the Materials Project"}, "values": {"has_imaginary_modes": false, "highest_frequency_cm-1": 718, "optical_frequencies_at_gamma_cm-1": [65, 78, 98, 100, 101, 105, 107, 108, 114, 114, 120, 123, 136, 139, 143, 146, 149, 152, 158, 163, 181, 181, 185, 185, 208, 216, 236, 236, 239, 241, 258, 276, 283, 298, 300, 312, 319, 332, 335, 340, 350, 352, 353, 358, 361, 377, 385, 418, 513, 514, 522, 538, 538, 560, 589, 708, 718], "frequencies_at_zone_boundary_cm-1": {"q = (0, 0, 1/2)": [47, 47, 53, 53, 80, 80, 95, 95, 104, 104, 116, 116, 125, 125, 129, 129, 137, 137, 149, 149, 156, 156, 180, 180, 182, 182, 195, 195, 230, 230, 233, 233, 258, 258, 276, 276, 296, 296, 328, 328, 339, 339, 349, 349, 352, 352, 359, 359, 401, 401, 455, 455, 519, 519, 535, 535, 640, 640, 714, 714], "q = (0, 1/2, 0)": [58, 58, 70, 70, 86, 86, 88, 88, 101, 101, 112, 112, 113, 113, 127, 127, 133, 133, 154, 154, 158, 158, 168, 168, 182, 182, 201, 201, 221, 221, 242, 242, 264, 264, 276, 276, 304, 304, 318, 318, 336, 336, 338, 338, 362, 362, 383, 383, 426, 426, 456, 456, 488, 488, 536, 536, 648, 648, 712, 712], "q = (0, 1/2, 1/2)": [59, 59, 66, 66, 68, 68, 88, 88, 102, 102, 103, 103, 133, 133, 140, 140, 146, 146, 152, 152, 156, 156, 158, 158, 174, 174, 199, 199, 220, 220, 247, 247, 259, 259, 278, 278, 308, 308, 318, 318, 328, 328, 342, 342, 365, 365, 394, 394, 447, 447, 463, 463, 476, 476, 487, 487, 661, 661, 713, 713], "q = (1/2, 0, 1/2)": [61, 61, 65, 65, 84, 84, 91, 91, 98, 98, 102, 102, 119, 119, 134, 134, 138, 138, 147, 147, 157, 157, 169, 169, 173, 173, 198, 198, 228, 228, 231, 231, 260, 260, 275, 275, 308, 308, 317, 317, 324, 324, 343, 343, 366, 366, 380, 380, 443, 443, 452, 452, 481, 481, 537, 537, 645, 645, 713, 713], "q = (1/2, 1/2, 1/2)": [65, 65, 67, 67, 90, 90, 94, 94, 99, 99, 100, 100, 111, 111, 122, 122, 138, 138, 146, 146, 162, 162, 164, 164, 181, 181, 194, 194, 235, 235, 239, 239, 263, 263, 284, 284, 294, 294, 317, 317, 327, 327, 333, 333, 348, 348, 368, 368, 421, 421, 525, 525, 528, 528, 563, 563, 591, 591, 708, 708], "q = (1/2, 0, 0)": [66, 68, 70, 70, 73, 77, 78, 87, 95, 95, 98, 111, 124, 133, 134, 136, 140, 145, 145, 146, 157, 159, 161, 164, 165, 175, 193, 206, 213, 226, 240, 243, 245, 260, 277, 284, 297, 313, 315, 319, 326, 329, 343, 344, 367, 371, 392, 397, 445, 456, 456, 465, 472, 487, 487, 490, 654, 661, 714, 714], "q = (1/2, 1/2, 0)": [70, 70, 76, 76, 85, 85, 90, 90, 92, 92, 95, 95, 110, 110, 118, 118, 143, 143, 155, 155, 159, 159, 167, 167, 178, 178, 193, 193, 232, 232, 250, 250, 260, 260, 272, 272, 296, 296, 315, 315, 328, 328, 337, 337, 372, 372, 376, 376, 437, 437, 452, 452, 536, 536, 550, 550, 619, 619, 709, 709]}, "dispersion_cm-1": {"(ζ, 0, 0)": {"ζ = 0": [0, 0, 0, 65, 80, 98, 100, 102, 105, 107, 108, 114, 114, 121, 123, 137, 139, 143, 146, 150, 158, 163, 175, 181, 181, 185, 198, 208, 216, 236, 236, 240, 245, 258, 276, 283, 297, 300, 312, 321, 335, 340, 348, 352, 353, 358, 361, 376, 377, 385, 418, 514, 519, 525, 538, 560, 589, 662, 708, 718], "ζ = 1/4*": [42, 47, 68, 70, 81, 85, 89, 94, 101, 102, 106, 109, 120, 124, 124, 130, 130, 144, 148, 151, 154, 160, 167, 175, 177, 189, 193, 206, 223, 224, 234, 242, 249, 255, 271, 281, 297, 305, 320, 324, 331, 333, 343, 347, 363, 368, 373, 386, 403, 418, 427, 490, 505, 509, 512, 528, 630, 662, 710, 716], "ζ = 1/2": [66, 68, 70, 70, 73, 77, 78, 87, 95, 95, 98, 111, 124, 133, 134, 136, 140, 145, 145, 146, 157, 159, 161, 164, 165, 175, 193, 206, 213, 226, 240, 243, 245, 260, 277, 284, 297, 313, 315, 319, 326, 329, 343, 344, 367, 371, 392, 397, 445, 456, 456, 465, 472, 487, 487, 490, 654, 661, 714, 714]}, "(0, ζ, 0)": {"ζ = 0": [0, 0, 0, 66, 78, 99, 100, 101, 105, 107, 108, 114, 114, 120, 123, 136, 139, 146, 148, 149, 152, 158, 177, 181, 185, 185, 190, 208, 217, 236, 236, 239, 241, 258, 283, 292, 300, 312, 315, 319, 332, 335, 343, 350, 352, 353, 361, 368, 377, 385, 418, 513, 522, 535, 538, 560, 589, 660, 708, 718], "ζ = 1/4*": [33, 38, 67, 67, 83, 90, 93, 96, 101, 105, 106, 111, 115, 118, 120, 128, 140, 141, 147, 152, 154, 164, 168, 177, 178, 188, 195, 207, 215, 233, 237, 246, 252, 256, 280, 281, 302, 309, 316, 319, 332, 338, 341, 344, 355, 366, 377, 377, 392, 402, 428, 481, 510, 524, 528, 551, 621, 658, 708, 716], "ζ = 1/2": [58, 58, 70, 70, 86, 86, 88, 88, 101, 101, 112, 112, 113, 113, 127, 127, 133, 133, 154, 154, 158, 158, 168, 168, 182, 182, 201, 201, 221, 221, 242, 242, 264, 264, 276, 276, 304, 304, 318, 318, 336, 336, 338, 338, 362, 362, 383, 383, 426, 426, 456, 456, 488, 488, 536, 536, 648, 648, 712, 712]}, "(0, 0, ζ)": {"ζ = 0": [0, 0, 0, 65, 84, 98, 100, 102, 105, 107, 108, 114, 114, 123, 128, 136, 139, 143, 146, 152, 158, 163, 176, 181, 181, 185, 194, 208, 216, 236, 236, 239, 247, 258, 276, 286, 297, 300, 312, 331, 335, 340, 345, 352, 353, 357, 358, 361, 377, 385, 418, 514, 517, 533, 538, 560, 589, 660, 708, 718], "ζ = 1/4*": [25, 28, 48, 62, 74, 86, 93, 101, 105, 112, 115, 118, 121, 125, 128, 133, 135, 139, 142, 149, 158, 170, 170, 179, 182, 190, 190, 203, 222, 229, 237, 240, 248, 261, 276, 280, 295, 300, 319, 330, 338, 340, 344, 352, 353, 356, 359, 360, 387, 403, 413, 508, 518, 523, 533, 540, 615, 655, 710, 717], "ζ = 1/2": [47, 47, 53, 53, 80, 80, 95, 95, 104, 104, 116, 116, 125, 125, 129, 129, 137, 137, 149, 149, 156, 156, 180, 180, 182, 182, 195, 195, 230, 230, 233, 233, 258, 258, 276, 276, 296, 296, 328, 328, 339, 339, 349, 349, 352, 352, 359, 359, 401, 401, 455, 455, 519, 519, 535, 535, 640, 640, 714, 714]}}, "density_of_states": {"bin_width_cm-1": 40, "percent_of_modes": [1, 7, 15, 13, 10, 5, 8, 7, 9, 6, 3, 2, 4, 3, 0, 2, 2, 3]}, "mean_frequency_cm-1": 268, "mean_frequency_by_element_cm-1": {"Sr": 130, "Cd": 133, "U": 170, "O": 353}, "debye_temperature_of_the_mean_frequency_K": 515, "widest_gap_cm-1": 46, "branch_groups": [{"branches": 56, "range_cm-1": [0, 563], "kinetic_energy_percent": {"O": 57, "Sr": 21, "Cd": 11, "U": 11}}, {"branches": 2, "range_cm-1": [589, 662], "kinetic_energy_percent": {"O": 93}}, {"branches": 2, "range_cm-1": [708, 718], "kinetic_energy_percent": {"O": 100}}], "zero_point_energy_meV_per_atom": 49.9, "vibrational_free_energy_meV_per_atom": {"50 K": 50, "100 K": 47, "200 K": 33, "298 K": 11, "600 K": -98, "1000 K": -300}, "vibrational_entropy_J_per_K_mol_atoms": {"50 K": 2.4, "100 K": 7.9, "200 K": 18.2, "298 K": 26.0, "600 K": 41.9, "1000 K": 54.3}, "isochoric_heat_capacity_J_per_K_mol_atoms": {"50 K": 5.0, "100 K": 11.2, "200 K": 18.1, "298 K": 21.1, "600 K": 23.8, "1000 K": 24.5}, "isochoric_specific_heat_at_298_K_J_per_g_K": 0.34, "mean_on_site_force_constant_N_per_m": {"Sr": 106, "Cd": 134, "U": 674, "O": 142}, "rms_displacement_along_one_axis_at_298_K_Å": {"Sr": 0.092, "Cd": 0.078, "U": 0.064, "O": 0.102}, "rms_displacement_along_one_axis_at_0_K_Å": {"Sr": 0.042, "Cd": 0.036, "U": 0.026, "O": 0.063}, "rms_displacement_by_axis_at_298_K_Å": {"Sr": {"a": 0.09, "b": 0.089, "c": 0.094}, "Cd": {"a": 0.079, "b": 0.076, "c": 0.076}, "U": {"a": 0.064, "b": 0.062, "c": 0.064}, "O": {"a": 0.101, "b": 0.101, "c": 0.104}}}, "ground_state": {"method": "r²SCAN", "program": "dft", "energy_above_hull_meV_per_atom": 2, "magnetic_order": "none"}, "notes_on_the_results": {"notes": ["The optical frequencies at Γ are without the shift of the longitudinal modes, which takes none above the highest.", "The zone's boundary is listed only where a wave doubles the cell. The softest mode there has 42% of its kinetic energy on U, 27% on Sr, 16% on O and 14% on Cd, and moves the atoms mostly along a."]}, "run_times": {"this_property": ["r²SCAN single point, 145 runs: from 13 s (20 atoms, 96 k-points) to 57 s (40 atoms, 48 k-points) on 16 vCPUs (AMD EPYC), summing to 92 min.", "r²SCAN DFPT permittivity and Born charges with their ground state (20 atoms, 60 k-points, 96-point k-mesh for the field's response in a reduced basis): 3.8 min on 16 vCPUs (AMD EPYC).", "phonopy, phonon spectrum and thermal properties from given force constants (20 atoms): 14 s on 4 vCPUs (Intel Xeon).", "phonopy, phonon density of states from given force constants (20 atoms): 4 s on 4 vCPUs (Intel Xeon).", "phonopy, phonon dispersion from given force constants (20 atoms): 2 s on 4 vCPUs (Intel Xeon).", "Together these used 26 vCPU-hours."]}}